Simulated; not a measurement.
{"material": "amorphous Si₀.₈Sn₀.₂O₂ on 4H-SiC", "family": "amorphous insulators on GaN and silicon carbide", "design": {"channel": "4H-SiC", "host": "Si", "guest": "Sn", "share": 0.2, "nitrogen": 0}, "what": "one periodic stack of amorphous Si₀.₈Sn₀.₂O₂ and 4H-SiC(0001), with two interfaces", "formula": "Sn7C120H24O82Si148", "method": "Quenched from the melt with the learned potential PET-MAD, and partly relaxed in r²SCAN with the channel's inner planes held. The barriers use this stack's line-up, HSE06 edges for the channel, and dielectric-dependent PBE0 edges for the vibrating glass. The channel is two mirrored halves, whose backs are capped with hydrogen and face each other across a gap.", "check_against_measurements": {"summary": "Barriers for holes were compared with 18 photoemission values from three groups, mostly of simple oxides on GaN. A change of insulator within one group's values was 0.63 eV off, against 1.03 eV for predicting no change, but among the metal oxides alone it was hardly better than predicting no change. Barriers for electrons failed the same check (1.6 eV off, no better than no change), and oxynitrides, the interface's own dipole and the other properties are unchecked.", "properties": {"barrier for holes": {"bar": "missed, with an error in a change of 0.63 eV, where 0.5 was allowed and predicting no change gives 1.03", "least_change_taken_as_resolved": "0.65 eV"}}, "failed": {"barrier for electrons": "an error in a change of 1.63 eV, against a bar of 0.50 and 1.60 for predicting no change"}}, "known_limit": "Against 12 measured cases on GaN and SiC, ten of this method's conduction edges were within about 0.8 eV, as often high as low. MgO's was about 3 eV too low, and that of an oxide of Al and Ti 1.5 eV too high. So a change in the barrier for electrons between insulators was no better than predicting none.", "caveats": ["By our own rule, a cell is partly crystallised if its cations' strongest Bragg peak is over half a perfect crystal's. Glassy ones have 0.15 to 0.4 of it, and some lie between.", "The hybrid's gaps of these glasses can miss those of real films by about 2 eV either way. Silica's is 9.9 eV against a measured 8.9 (Afanas'ev and Stesmans, 2000), and MgO's barriers on GaN are 2.3 eV for holes and 0.1 for electrons, against a measured 1.2 and 2.8 (Supardan and colleagues, 2019)."], "against_photoemission": "This very pair wasn't compared. In the check's SiO₂ on 4H-SiC, the insulator's conduction edge over the channel's valence edge is 0.13 eV above one group's measured value, and the barrier for holes is 0.88 eV above one group's measured value. This design may miss by another amount.", "quench_ps": 13.8, "partly_crystallised": false, "strongest_bragg_peak_of_the_cations": 0.244, "barriers_ev": {"electrons": 0.204, "holes": 3.997}, "r2scan_gap_at_one_k_point_ev": 0.917, "largest_force_left_ev_angstrom": 0.06, "structure_from_learned_potential": {"lattice_angstrom": [[9.228, 5.328, 0.0], [-9.228, 5.328, 0.0], [0.0, 0.0, 46.834]], "sites_fractional": [["Si", 0.9884, 0.4997, 0.5865], ["Si", 0.1635, 0.8355, 0.5858], ["Si", 0.9961, 0.0031, 0.5838], ["Si", 0.1625, 0.3339, 0.585], ["Si", 0.3334, 0.6688, 0.5863], ["Si", 0.3312, 0.1613, 0.5865], ["Si", 0.4946, 0.4937, 0.5868], ["Si", 0.6621, 0.8315, 0.5837], ["Si", 0.4996, 0.996, 0.5852], ["Si", 0.656, 0.3297, 0.5853], ["Si", 0.8263, 0.6678, 0.5854], ["Si", 0.8295, 0.1676, 0.584], ["C", 0.1622, 0.6658, 0.5739], ["C", 0.3325, 0.9977, 0.5721], ["C", 0.167, 0.1675, 0.5718], ["C", 0.3302, 0.5002, 0.5732], ["C", 0.4963, 0.8313, 0.5703], ["C", 0.4918, 0.3289, 0.5714], ["C", 0.6601, 0.6633, 0.5717], ["C", 0.8289, 0.9997, 0.5707], ["C", 0.6629, 0.1657, 0.572], ["C", 0.8249, 0.4996, 0.572], ["C", 0.9963, 0.834, 0.5722], ["C", 0.9965, 0.3362, 0.5716], ["Si", 0.166, 0.6664, 0.5323], ["Si", 0.3335, 0.9998, 0.5317], ["Si", 0.1676, 0.1672, 0.5315], ["Si", 0.3331, 0.5002, 0.5321], ["Si", 0.4991, 0.8329, 0.5309], ["Si", 0.4981, 0.3324, 0.5316], ["Si", 0.6652, 0.6655, 0.5316], ["Si", 0.8325, 0.9999, 0.5309], ["Si", 0.6659, 0.1664, 0.5315], ["Si", 0.8317, 0.4998, 0.5317], ["Si", 0.9993, 0.8333, 0.5316], ["Si", 0.9995, 0.3344, 0.5315], ["C", 0.1667, 0.5, 0.518], ["C", 0.3333, 0.8333, 0.518], ["C", 0.1667, 1.0, 0.518], ["C", 0.3333, 0.3333, 0.518], ["C", 0.5, 0.6667, 0.518], ["C", 0.5, 0.1667, 0.518], ["C", 0.6667, 0.5, 0.518], ["C", 0.8333, 0.8333, 0.518], ["C", 0.6667, 1.0, 0.518], ["C", 0.8333, 0.3333, 0.518], ["C", 0.0, 0.6667, 0.518], ["C", 0.0, 0.1667, 0.518], ["Si", 0.1667, 0.5, 0.4776], ["Si", 0.3333, 0.8333, 0.4776], ["Si", 0.1667, 1.0, 0.4776], ["Si", 0.3333, 0.3333, 0.4776], ["Si", 0.5, 0.6667, 0.4776], ["Si", 0.5, 0.1667, 0.4776], ["Si", 0.6667, 0.5, 0.4776], ["Si", 0.8333, 0.8333, 0.4776], ["Si", 0.6667, 1.0, 0.4776], ["Si", 0.8333, 0.3333, 0.4776], ["Si", 0.0, 0.6667, 0.4776], ["Si", 0.0, 0.1667, 0.4776], ["C", 0.1667, 0.6667, 0.4641], ["C", 0.3333, 0.0, 0.4641], ["C", 0.1667, 0.1667, 0.4641], ["C", 0.3333, 0.5, 0.4641], ["C", 0.5, 0.8333, 0.4641], ["C", 0.5, 0.3333, 0.4641], ["C", 0.6667, 0.6667, 0.4641], ["C", 0.8333, 0.0, 0.4641], ["C", 0.6667, 0.1667, 0.4641], ["C", 0.8333, 0.5, 0.4641], ["C", 0.0, 0.8333, 0.4641], ["C", 0.0, 0.3333, 0.4641], ["Si", 0.1667, 0.6667, 0.4238], ["Si", 0.3333, 0.0, 0.4238], ["Si", 0.1667, 0.1667, 0.4238], ["Si", 0.3333, 0.5, 0.4238], ["Si", 0.5, 0.8333, 0.4238], ["Si", 0.5, 0.3333, 0.4238], ["Si", 0.6667, 0.6667, 0.4238], ["Si", 0.8333, 0.0, 0.4238], ["Si", 0.6667, 0.1667, 0.4238], ["Si", 0.8333, 0.5, 0.4238], ["Si", 0.0, 0.8333, 0.4238], ["Si", 0.0, 0.3333, 0.4238], ["C", 1.0, 0.5, 0.4105], ["C", 0.1667, 0.8333, 0.4105], ["C", 0.0, 0.0, 0.4105], ["C", 0.1667, 0.3333, 0.4105], ["C", 0.3333, 0.6667, 0.4105], ["C", 0.3333, 0.1667, 0.4105], ["C", 0.5, 0.5, 0.4105], ["C", 0.6667, 0.8333, 0.4105], ["C", 0.5, 1.0, 0.4105], ["C", 0.6667, 0.3333, 0.4105], ["C", 0.8333, 0.6667, 0.4105], ["C", 0.8333, 0.1667, 0.4105], ["Si", 1.0, 0.5, 0.3701], ["Si", 0.1667, 0.8333, 0.3701], ["Si", 0.0, 0.0, 0.3701], ["Si", 0.1667, 0.3333, 0.3701], ["Si", 0.3333, 0.6667, 0.3701], ["Si", 0.3333, 0.1667, 0.3701], ["Si", 0.5, 0.5, 0.3701], ["Si", 0.6667, 0.8333, 0.3701], ["Si", 0.5, 1.0, 0.3701], ["Si", 0.6667, 0.3333, 0.3701], ["Si", 0.8333, 0.6667, 0.3701], ["Si", 0.8333, 0.1667, 0.3701], ["C", 0.1667, 0.6667, 0.3566], ["C", 0.3333, 0.0, 0.3566], ["C", 0.1667, 0.1667, 0.3566], ["C", 0.3333, 0.5, 0.3566], ["C", 0.5, 0.8333, 0.3566], ["C", 0.5, 0.3333, 0.3566], ["C", 0.6667, 0.6667, 0.3566], ["C", 0.8333, 0.0, 0.3566], ["C", 0.6667, 0.1667, 0.3566], ["C", 0.8333, 0.5, 0.3566], ["C", 0.0, 0.8333, 0.3566], ["C", 0.0, 0.3333, 0.3566], ["H", 0.1667, 0.6667, 0.3338], ["H", 0.3333, 0.0, 0.3338], ["H", 0.1667, 0.1667, 0.3338], ["H", 0.3333, 0.5, 0.3338], ["H", 0.5, 0.8333, 0.3338], ["H", 0.5, 0.3333, 0.3338], ["H", 0.6667, 0.6667, 0.3338], ["H", 0.8333, 0.0, 0.3338], ["H", 0.6667, 0.1667, 0.3338], ["H", 0.8333, 0.5, 0.3338], ["H", 0.0, 0.8333, 0.3338], ["H", 0.0, 0.3333, 0.3338], ["Si", 0.0016, 0.5038, 0.0012], ["Si", 0.1658, 0.8339, 0.0007], ["Si", 0.0062, 0.0057, 0.0001], ["Si", 0.1706, 0.3337, 0.9996], ["Si", 0.3304, 0.6675, 0.9991], ["Si", 0.3351, 0.1707, 0.0001], ["Si", 0.5073, 0.5098, 0.9986], ["Si", 0.6746, 0.8359, 0.9995], ["Si", 0.5093, 0.0102, 0.9989], ["Si", 0.671, 0.3382, 0.0019], ["Si", 0.8368, 0.6696, 0.0025], ["Si", 0.8354, 0.1724, 0.0002], ["C", 0.1686, 0.6694, 0.0144], ["C", 0.3369, 0.0025, 0.0119], ["C", 0.1701, 0.1699, 0.0147], ["C", 0.3365, 0.5033, 0.0122], ["C", 0.5031, 0.8365, 0.0109], ["C", 0.5022, 0.339, 0.0125], ["C", 0.6702, 0.6701, 0.0143], ["C", 0.8374, 0.0049, 0.0125], ["C", 0.6703, 0.1708, 0.0151], ["C", 0.8359, 0.5028, 0.0152], ["C", 0.0025, 0.8386, 0.0144], ["C", 0.0045, 0.3371, 0.0126], ["Si", 0.1671, 0.6671, 0.0541], ["Si", 0.3341, 0.0004, 0.0532], ["Si", 0.1671, 0.1671, 0.0542], ["Si", 0.3339, 0.5004, 0.0532], ["Si", 0.5004, 0.834, 0.0528], ["Si", 0.5, 0.3347, 0.0534], ["Si", 0.6668, 0.667, 0.0541], ["Si", 0.8339, 0.0007, 0.0534], ["Si", 0.6672, 0.167, 0.0544], ["Si", 0.8338, 0.5002, 0.0546], ["Si", 0.0005, 0.8346, 0.0542], ["Si", 0.0008, 0.3339, 0.0535], ["C", 0.1667, 0.5, 0.0671], ["C", 0.3333, 0.8333, 0.0671], ["C", 0.1667, 1.0, 0.0671], ["C", 0.3333, 0.3333, 0.0671], ["C", 0.5, 0.6667, 0.0671], ["C", 0.5, 0.1667, 0.0671], ["C", 0.6667, 0.5, 0.0671], ["C", 0.8333, 0.8333, 0.0671], ["C", 0.6667, 1.0, 0.0671], ["C", 0.8333, 0.3333, 0.0671], ["C", 0.0, 0.6667, 0.0671], ["C", 0.0, 0.1667, 0.0671], ["Si", 0.1667, 0.5, 0.1075], ["Si", 0.3333, 0.8333, 0.1075], ["Si", 0.1667, 1.0, 0.1075], ["Si", 0.3333, 0.3333, 0.1075], ["Si", 0.5, 0.6667, 0.1075], ["Si", 0.5, 0.1667, 0.1075], ["Si", 0.6667, 0.5, 0.1075], ["Si", 0.8333, 0.8333, 0.1075], ["Si", 0.6667, 1.0, 0.1075], ["Si", 0.8333, 0.3333, 0.1075], ["Si", 0.0, 0.6667, 0.1075], ["Si", 0.0, 0.1667, 0.1075], ["C", 0.1667, 0.6667, 0.121], ["C", 0.3333, 0.0, 0.121], ["C", 0.1667, 0.1667, 0.121], ["C", 0.3333, 0.5, 0.121], ["C", 0.5, 0.8333, 0.121], ["C", 0.5, 0.3333, 0.121], ["C", 0.6667, 0.6667, 0.121], ["C", 0.8333, 0.0, 0.121], ["C", 0.6667, 0.1667, 0.121], ["C", 0.8333, 0.5, 0.121], ["C", 0.0, 0.8333, 0.121], ["C", 0.0, 0.3333, 0.121], ["Si", 0.1667, 0.6667, 0.1613], ["Si", 0.3333, 0.0, 0.1613], ["Si", 0.1667, 0.1667, 0.1613], ["Si", 0.3333, 0.5, 0.1613], ["Si", 0.5, 0.8333, 0.1613], ["Si", 0.5, 0.3333, 0.1613], ["Si", 0.6667, 0.6667, 0.1613], ["Si", 0.8333, 0.0, 0.1613], ["Si", 0.6667, 0.1667, 0.1613], ["Si", 0.8333, 0.5, 0.1613], ["Si", 0.0, 0.8333, 0.1613], ["Si", 0.0, 0.3333, 0.1613], ["C", 1.0, 0.5, 0.1746], ["C", 0.1667, 0.8333, 0.1746], ["C", 0.0, 0.0, 0.1746], ["C", 0.1667, 0.3333, 0.1746], ["C", 0.3333, 0.6667, 0.1746], ["C", 0.3333, 0.1667, 0.1746], ["C", 0.5, 0.5, 0.1746], ["C", 0.6667, 0.8333, 0.1746], ["C", 0.5, 1.0, 0.1746], ["C", 0.6667, 0.3333, 0.1746], ["C", 0.8333, 0.6667, 0.1746], ["C", 0.8333, 0.1667, 0.1746], ["Si", 1.0, 0.5, 0.215], ["Si", 0.1667, 0.8333, 0.215], ["Si", 0.0, 0.0, 0.215], ["Si", 0.1667, 0.3333, 0.215], ["Si", 0.3333, 0.6667, 0.215], ["Si", 0.3333, 0.1667, 0.215], ["Si", 0.5, 0.5, 0.215], ["Si", 0.6667, 0.8333, 0.215], ["Si", 0.5, 1.0, 0.215], ["Si", 0.6667, 0.3333, 0.215], ["Si", 0.8333, 0.6667, 0.215], ["Si", 0.8333, 0.1667, 0.215], ["C", 0.1667, 0.6667, 0.2285], ["C", 0.3333, 0.0, 0.2285], ["C", 0.1667, 0.1667, 0.2285], ["C", 0.3333, 0.5, 0.2285], ["C", 0.5, 0.8333, 0.2285], ["C", 0.5, 0.3333, 0.2285], ["C", 0.6667, 0.6667, 0.2285], ["C", 0.8333, 0.0, 0.2285], ["C", 0.6667, 0.1667, 0.2285], ["C", 0.8333, 0.5, 0.2285], ["C", 0.0, 0.8333, 0.2285], ["C", 0.0, 0.3333, 0.2285], ["H", 0.1667, 0.6667, 0.2514], ["H", 0.3333, 0.0, 0.2514], ["H", 0.1667, 0.1667, 0.2514], ["H", 0.3333, 0.5, 0.2514], ["H", 0.5, 0.8333, 0.2514], ["H", 0.5, 0.3333, 0.2514], ["H", 0.6667, 0.6667, 0.2514], ["H", 0.8333, 0.0, 0.2514], ["H", 0.6667, 0.1667, 0.2514], ["H", 0.8333, 0.5, 0.2514], ["H", 0.0, 0.8333, 0.2514], ["H", 0.0, 0.3333, 0.2514], ["O", 0.8121, 0.4562, 0.8224], ["Si", 0.245, 0.9894, 0.6428], ["Si", 0.5229, 0.0515, 0.8105], ["O", 0.4239, 0.8499, 0.8771], ["Si", 0.3341, 0.3672, 0.7016], ["O", 0.5056, 0.9745, 0.6201], ["O", 0.223, 0.402, 0.6848], ["O", 0.1952, 0.8691, 0.8853], ["O", 0.8125, 0.9525, 0.8351], ["O", 0.0043, 0.0139, 0.709], ["O", 0.1377, 0.316, 0.6199], ["Si", 0.3423, 0.4914, 0.7584], ["O", 0.7094, 0.2351, 0.9191], ["O", 0.1572, 0.8859, 0.8305], ["Sn", 0.8754, 0.1418, 0.852], ["Si", 0.3592, 0.9272, 0.8973], ["Si", 0.1184, 0.7688, 0.8564], ["O", 0.4341, 0.3331, 0.6819], ["O", 0.4045, 0.6585, 0.7685], ["Sn", 0.888, 0.7416, 0.897], ["O", 0.9057, 0.1846, 0.7442], ["O", 0.5016, 0.7176, 0.9264], ["O", 0.8605, 0.8659, 0.6645], ["O", 0.185, 0.1663, 0.9176], ["O", 0.3278, 0.9401, 0.6656], ["Si", 0.824, 0.7083, 0.6544], ["O", 0.0421, 0.4838, 0.6685], ["O", 0.3051, 0.6526, 0.9646], ["O", 0.933, 0.2899, 0.823], ["O", 0.2849, 0.6638, 0.6956], ["O", 0.822, 0.1838, 0.9654], ["O", 0.9817, 0.1496, 0.665], ["O", 0.3614, 0.6927, 0.6211], ["Si", 0.8344, 0.3362, 0.8044], ["O", 0.2239, 0.1146, 0.8633], ["O", 0.9937, 0.0309, 0.6181], ["O", 0.3173, 0.171, 0.9653], ["O", 0.6725, 0.1938, 0.801], ["O", 0.1742, 0.7457, 0.7405], ["O", 0.4641, 0.8902, 0.725], ["Si", 0.6144, 0.6859, 0.9431], ["O", 0.2485, 0.6085, 0.9052], ["Sn", 0.2745, 0.8572, 0.7041], ["Si", 0.3175, 0.6758, 0.8737], ["Si", 0.1743, 0.1685, 0.9515], ["O", 0.9531, 0.6738, 0.6636], ["O", 0.7067, 0.8244, 0.7222], ["O", 0.5912, 0.7063, 0.8167], ["Sn", 0.516, 0.7512, 0.7049], ["O", 0.0489, 0.446, 0.722], ["O", 0.8513, 0.6658, 0.9679], ["O", 0.1864, 0.661, 0.8527], ["Sn", 0.8531, 0.9814, 0.7465], ["O", 0.0308, 0.0259, 0.9652], ["O", 0.0495, 0.0182, 0.7594], ["Si", 0.6675, 0.4255, 0.8402], ["O", 0.6293, 0.3097, 0.619], ["O", 0.9451, 0.6845, 0.8618], ["O", 0.5383, 0.8374, 0.6672], ["O", 0.7106, 0.6711, 0.9184], ["Si", 0.3938, 0.3335, 0.8053], ["O", 0.1695, 0.4013, 0.7638], ["Si", 0.5109, 0.8334, 0.6336], ["Si", 0.007, 0.3531, 0.7513], ["O", 0.6568, 0.3379, 0.8695], ["O", 0.92, 0.3984, 0.7743], ["O", 0.9963, 0.5221, 0.9665], ["O", 0.7019, 0.1178, 0.8704], ["O", 0.1623, 0.8543, 0.6206], ["O", 0.1353, 0.8075, 0.9665], ["O", 0.817, 0.679, 0.6199], ["Si", 0.1462, 0.4951, 0.6934], ["O", 0.1462, 0.0248, 0.6638], ["O", 0.6673, 0.605, 0.6681], ["O", 0.962, 0.5034, 0.6206], ["O", 0.7597, 0.4029, 0.6654], ["O", 0.4107, 0.4037, 0.7738], ["O", 0.0435, 0.2085, 0.8763], ["Si", 0.2675, 0.06, 0.8344], ["O", 0.636, 0.5522, 0.8524], ["O", 0.462, 0.0992, 0.8957], ["O", 0.3514, 0.8614, 0.9289], ["O", 0.4115, 0.9824, 0.7837], ["Si", 0.6332, 0.1987, 0.8877], ["O", 0.7299, 0.9241, 0.7803], ["Si", 0.508, 0.5824, 0.8403], ["O", 0.5618, 0.9303, 0.8207], ["Si", 0.3481, 0.7077, 0.932], ["O", 0.6785, 0.3317, 0.9672], ["O", 0.244, 0.2459, 0.7257], ["O", 0.4878, 0.4761, 0.6211], ["Si", 0.9907, 0.1738, 0.631], ["O", 0.2541, 0.0137, 0.722], ["Si", 0.9978, 0.0122, 0.6743], ["Sn", 0.5818, 0.4075, 0.6504], ["O", 0.8476, 0.1725, 0.619], ["O", 0.6943, 0.8243, 0.9651], ["O", 0.3711, 0.4389, 0.8268], ["Si", 0.9916, 0.6629, 0.954], ["O", 0.1718, 0.3107, 0.9647], ["O", 0.9811, 0.6603, 0.9204], ["O", 0.4298, 0.0773, 0.8353], ["O", 0.4118, 0.5177, 0.724], ["Si", 0.9206, 0.5096, 0.6541], ["Si", 0.686, 0.1969, 0.9523], ["Si", 0.6789, 0.8799, 0.8125], ["O", 0.5441, 0.3463, 0.8157], ["Si", 0.1486, 0.0714, 0.7307], ["O", 0.9656, 0.9474, 0.8918], ["Si", 0.1066, 0.1057, 0.8868], ["Sn", 0.3506, 0.8078, 0.7621], ["O", 0.3277, 0.1346, 0.622], ["O", 0.2688, 0.1648, 0.8087], ["O", 0.5426, 0.0488, 0.9646], ["O", 0.4263, 0.6206, 0.8645], ["O", 0.5287, 0.5409, 0.9638], ["O", 0.6493, 0.8329, 0.6185]]}, "structure_after_r2scan": {"lattice_angstrom": [[9.228, 5.328, 0.0], [-9.228, 5.328, 0.0], [0.0, 0.0, 46.834]], "sites_fractional": [["Si", 0.9902, 0.4987, 0.5863], ["Si", 0.1634, 0.8342, 0.5854], ["Si", 0.9963, 0.0016, 0.5835], ["Si", 0.1624, 0.3322, 0.5849], ["Si", 0.3334, 0.6674, 0.5857], ["Si", 0.3319, 0.16, 0.5862], ["Si", 0.4951, 0.4927, 0.5866], ["Si", 0.663, 0.8307, 0.5832], ["Si", 0.4997, 0.9951, 0.5847], ["Si", 0.6572, 0.3284, 0.5849], ["Si", 0.8268, 0.6658, 0.5853], ["Si", 0.8298, 0.1663, 0.5838], ["C", 0.1626, 0.665, 0.5737], ["C", 0.3325, 0.9965, 0.5719], ["C", 0.1675, 0.1664, 0.5719], ["C", 0.3303, 0.4987, 0.5732], ["C", 0.4968, 0.8304, 0.5701], ["C", 0.4927, 0.3282, 0.5714], ["C", 0.6611, 0.6625, 0.5718], ["C", 0.8294, 0.9987, 0.5705], ["C", 0.6634, 0.1645, 0.5718], ["C", 0.8264, 0.4986, 0.5721], ["C", 0.996, 0.8325, 0.5723], ["C", 0.9969, 0.3352, 0.5716], ["Si", 0.1661, 0.6663, 0.5322], ["Si", 0.3335, 0.9995, 0.5315], ["Si", 0.1678, 0.1671, 0.5315], ["Si", 0.333, 0.4997, 0.532], ["Si", 0.4992, 0.8327, 0.5308], ["Si", 0.4981, 0.3322, 0.5315], ["Si", 0.6653, 0.6652, 0.5315], ["Si", 0.8324, 0.9997, 0.5308], ["Si", 0.666, 0.1661, 0.5314], ["Si", 0.8318, 0.4996, 0.5317], ["Si", 0.9991, 0.833, 0.5316], ["Si", 0.9995, 0.3342, 0.5315], ["C", 0.1667, 0.5, 0.518], ["C", 0.3333, 0.8333, 0.518], ["C", 0.1667, 1.0, 0.518], ["C", 0.3333, 0.3333, 0.518], ["C", 0.5, 0.6667, 0.518], ["C", 0.5, 0.1667, 0.518], ["C", 0.6667, 0.5, 0.518], ["C", 0.8333, 0.8333, 0.518], ["C", 0.6667, 1.0, 0.518], ["C", 0.8333, 0.3333, 0.518], ["C", 0.0, 0.6667, 0.518], ["C", 0.0, 0.1667, 0.518], ["Si", 0.1667, 0.5, 0.4776], ["Si", 0.3333, 0.8333, 0.4776], ["Si", 0.1667, 1.0, 0.4776], ["Si", 0.3333, 0.3333, 0.4776], ["Si", 0.5, 0.6667, 0.4776], ["Si", 0.5, 0.1667, 0.4776], ["Si", 0.6667, 0.5, 0.4776], ["Si", 0.8333, 0.8333, 0.4776], ["Si", 0.6667, 1.0, 0.4776], ["Si", 0.8333, 0.3333, 0.4776], ["Si", 0.0, 0.6667, 0.4776], ["Si", 0.0, 0.1667, 0.4776], ["C", 0.1667, 0.6667, 0.4641], ["C", 0.3333, 0.0, 0.4641], ["C", 0.1667, 0.1667, 0.4641], ["C", 0.3333, 0.5, 0.4641], ["C", 0.5, 0.8333, 0.4641], ["C", 0.5, 0.3333, 0.4641], ["C", 0.6667, 0.6667, 0.4641], ["C", 0.8333, 0.0, 0.4641], ["C", 0.6667, 0.1667, 0.4641], ["C", 0.8333, 0.5, 0.4641], ["C", 0.0, 0.8333, 0.4641], ["C", 0.0, 0.3333, 0.4641], ["Si", 0.1667, 0.6667, 0.4238], ["Si", 0.3333, 0.0, 0.4238], ["Si", 0.1667, 0.1667, 0.4238], ["Si", 0.3333, 0.5, 0.4238], ["Si", 0.5, 0.8333, 0.4238], ["Si", 0.5, 0.3333, 0.4238], ["Si", 0.6667, 0.6667, 0.4238], ["Si", 0.8333, 0.0, 0.4238], ["Si", 0.6667, 0.1667, 0.4238], ["Si", 0.8333, 0.5, 0.4238], ["Si", 0.0, 0.8333, 0.4238], ["Si", 0.0, 0.3333, 0.4238], ["C", 1.0, 0.5, 0.4105], ["C", 0.1667, 0.8333, 0.4105], ["C", 0.0, 0.0, 0.4105], ["C", 0.1667, 0.3333, 0.4105], ["C", 0.3333, 0.6667, 0.4105], ["C", 0.3333, 0.1667, 0.4105], ["C", 0.5, 0.5, 0.4105], ["C", 0.6667, 0.8333, 0.4105], ["C", 0.5, 1.0, 0.4105], ["C", 0.6667, 0.3333, 0.4105], ["C", 0.8333, 0.6667, 0.4105], ["C", 0.8333, 0.1667, 0.4105], ["Si", 1.0, 0.5, 0.3701], ["Si", 0.1667, 0.8333, 0.3701], ["Si", 0.0, 0.0, 0.3701], ["Si", 0.1667, 0.3333, 0.3701], ["Si", 0.3333, 0.6667, 0.3701], ["Si", 0.3333, 0.1667, 0.3701], ["Si", 0.5, 0.5, 0.3701], ["Si", 0.6667, 0.8333, 0.3701], ["Si", 0.5, 1.0, 0.3701], ["Si", 0.6667, 0.3333, 0.3701], ["Si", 0.8333, 0.6667, 0.3701], ["Si", 0.8333, 0.1667, 0.3701], ["C", 0.1667, 0.6667, 0.3566], ["C", 0.3333, 0.0, 0.3566], ["C", 0.1667, 0.1667, 0.3566], ["C", 0.3333, 0.5, 0.3566], ["C", 0.5, 0.8333, 0.3566], ["C", 0.5, 0.3333, 0.3566], ["C", 0.6667, 0.6667, 0.3566], ["C", 0.8333, 0.0, 0.3566], ["C", 0.6667, 0.1667, 0.3566], ["C", 0.8333, 0.5, 0.3566], ["C", 0.0, 0.8333, 0.3566], ["C", 0.0, 0.3333, 0.3566], ["H", 0.1667, 0.6667, 0.3338], ["H", 0.3333, 0.0, 0.3338], ["H", 0.1667, 0.1667, 0.3338], ["H", 0.3333, 0.5, 0.3338], ["H", 0.5, 0.8333, 0.3338], ["H", 0.5, 0.3333, 0.3338], ["H", 0.6667, 0.6667, 0.3338], ["H", 0.8333, 0.0, 0.3338], ["H", 0.6667, 0.1667, 0.3338], ["H", 0.8333, 0.5, 0.3338], ["H", 0.0, 0.8333, 0.3338], ["H", 0.0, 0.3333, 0.3338], ["Si", 0.002, 0.5018, 0.0012], ["Si", 0.1667, 0.8324, 0.0007], ["Si", 0.0062, 0.0035, 0.0], ["Si", 0.1709, 0.3318, 0.9993], ["Si", 0.331, 0.6652, 0.9994], ["Si", 0.3355, 0.1686, 0.0001], ["Si", 0.5079, 0.5069, 0.9987], ["Si", 0.674, 0.8334, 0.9993], ["Si", 0.5088, 0.0075, 0.999], ["Si", 0.6711, 0.3362, 0.0016], ["Si", 0.8375, 0.668, 0.0022], ["Si", 0.8358, 0.1699, 0.0003], ["C", 0.1693, 0.6678, 0.0143], ["C", 0.3371, 0.0009, 0.0119], ["C", 0.1702, 0.1682, 0.0145], ["C", 0.337, 0.5011, 0.012], ["C", 0.5033, 0.8346, 0.0109], ["C", 0.5027, 0.3369, 0.0123], ["C", 0.6708, 0.6684, 0.0141], ["C", 0.8372, 0.0025, 0.0123], ["C", 0.6705, 0.1692, 0.015], ["C", 0.8358, 0.5009, 0.0149], ["C", 0.003, 0.8371, 0.0142], ["C", 0.005, 0.3352, 0.0124], ["Si", 0.1671, 0.6668, 0.0541], ["Si", 0.334, 0.9999, 0.0532], ["Si", 0.1671, 0.1668, 0.054], ["Si", 0.3339, 0.4998, 0.0531], ["Si", 0.5005, 0.8336, 0.0528], ["Si", 0.5001, 0.3342, 0.0534], ["Si", 0.6671, 0.6667, 0.054], ["Si", 0.8339, 0.0002, 0.0533], ["Si", 0.6672, 0.1668, 0.0543], ["Si", 0.8336, 0.4998, 0.0545], ["Si", 0.0005, 0.8344, 0.0541], ["Si", 0.001, 0.3337, 0.0534], ["C", 0.1667, 0.5, 0.0671], ["C", 0.3333, 0.8333, 0.0671], ["C", 0.1667, 1.0, 0.0671], ["C", 0.3333, 0.3333, 0.0671], ["C", 0.5, 0.6667, 0.0671], ["C", 0.5, 0.1667, 0.0671], ["C", 0.6667, 0.5, 0.0671], ["C", 0.8333, 0.8333, 0.0671], ["C", 0.6667, 1.0, 0.0671], ["C", 0.8333, 0.3333, 0.0671], ["C", 0.0, 0.6667, 0.0671], ["C", 0.0, 0.1667, 0.0671], ["Si", 0.1667, 0.5, 0.1075], ["Si", 0.3333, 0.8333, 0.1075], ["Si", 0.1667, 1.0, 0.1075], ["Si", 0.3333, 0.3333, 0.1075], ["Si", 0.5, 0.6667, 0.1075], ["Si", 0.5, 0.1667, 0.1075], ["Si", 0.6667, 0.5, 0.1075], ["Si", 0.8333, 0.8333, 0.1075], ["Si", 0.6667, 1.0, 0.1075], ["Si", 0.8333, 0.3333, 0.1075], ["Si", 0.0, 0.6667, 0.1075], ["Si", 0.0, 0.1667, 0.1075], ["C", 0.1667, 0.6667, 0.121], ["C", 0.3333, 0.0, 0.121], ["C", 0.1667, 0.1667, 0.121], ["C", 0.3333, 0.5, 0.121], ["C", 0.5, 0.8333, 0.121], ["C", 0.5, 0.3333, 0.121], ["C", 0.6667, 0.6667, 0.121], ["C", 0.8333, 0.0, 0.121], ["C", 0.6667, 0.1667, 0.121], ["C", 0.8333, 0.5, 0.121], ["C", 0.0, 0.8333, 0.121], ["C", 0.0, 0.3333, 0.121], ["Si", 0.1667, 0.6667, 0.1613], ["Si", 0.3333, 0.0, 0.1613], ["Si", 0.1667, 0.1667, 0.1613], ["Si", 0.3333, 0.5, 0.1613], ["Si", 0.5, 0.8333, 0.1613], ["Si", 0.5, 0.3333, 0.1613], ["Si", 0.6667, 0.6667, 0.1613], ["Si", 0.8333, 0.0, 0.1613], ["Si", 0.6667, 0.1667, 0.1613], ["Si", 0.8333, 0.5, 0.1613], ["Si", 0.0, 0.8333, 0.1613], ["Si", 0.0, 0.3333, 0.1613], ["C", 1.0, 0.5, 0.1746], ["C", 0.1667, 0.8333, 0.1746], ["C", 0.0, 0.0, 0.1746], ["C", 0.1667, 0.3333, 0.1746], ["C", 0.3333, 0.6667, 0.1746], ["C", 0.3333, 0.1667, 0.1746], ["C", 0.5, 0.5, 0.1746], ["C", 0.6667, 0.8333, 0.1746], ["C", 0.5, 1.0, 0.1746], ["C", 0.6667, 0.3333, 0.1746], ["C", 0.8333, 0.6667, 0.1746], ["C", 0.8333, 0.1667, 0.1746], ["Si", 1.0, 0.5, 0.215], ["Si", 0.1667, 0.8333, 0.215], ["Si", 0.0, 0.0, 0.215], ["Si", 0.1667, 0.3333, 0.215], ["Si", 0.3333, 0.6667, 0.215], ["Si", 0.3333, 0.1667, 0.215], ["Si", 0.5, 0.5, 0.215], ["Si", 0.6667, 0.8333, 0.215], ["Si", 0.5, 1.0, 0.215], ["Si", 0.6667, 0.3333, 0.215], ["Si", 0.8333, 0.6667, 0.215], ["Si", 0.8333, 0.1667, 0.215], ["C", 0.1667, 0.6667, 0.2285], ["C", 0.3333, 0.0, 0.2285], ["C", 0.1667, 0.1667, 0.2285], ["C", 0.3333, 0.5, 0.2285], ["C", 0.5, 0.8333, 0.2285], ["C", 0.5, 0.3333, 0.2285], ["C", 0.6667, 0.6667, 0.2285], ["C", 0.8333, 0.0, 0.2285], ["C", 0.6667, 0.1667, 0.2285], ["C", 0.8333, 0.5, 0.2285], ["C", 0.0, 0.8333, 0.2285], ["C", 0.0, 0.3333, 0.2285], ["H", 0.1667, 0.6667, 0.2514], ["H", 0.3333, 0.0, 0.2514], ["H", 0.1667, 0.1667, 0.2514], ["H", 0.3333, 0.5, 0.2514], ["H", 0.5, 0.8333, 0.2514], ["H", 0.5, 0.3333, 0.2514], ["H", 0.6667, 0.6667, 0.2514], ["H", 0.8333, 0.0, 0.2514], ["H", 0.6667, 0.1667, 0.2514], ["H", 0.8333, 0.5, 0.2514], ["H", 0.0, 0.8333, 0.2514], ["H", 0.0, 0.3333, 0.2514], ["O", 0.8152, 0.4449, 0.8212], ["Si", 0.2486, 0.9864, 0.6423], ["Si", 0.5298, 0.0365, 0.8094], ["O", 0.4238, 0.8291, 0.876], ["Si", 0.3373, 0.3509, 0.7015], ["O", 0.5052, 0.9729, 0.6197], ["O", 0.2226, 0.3813, 0.6848], ["O", 0.2003, 0.8568, 0.8843], ["O", 0.8251, 0.9457, 0.833], ["O", 0.0077, 0.0088, 0.7084], ["O", 0.1363, 0.3129, 0.6199], ["Si", 0.3479, 0.4753, 0.758], ["O", 0.7085, 0.2244, 0.9192], ["O", 0.1604, 0.8706, 0.83], ["Sn", 0.8825, 0.1294, 0.8518], ["Si", 0.3641, 0.912, 0.8961], ["Si", 0.1188, 0.7543, 0.8562], ["O", 0.4397, 0.3232, 0.6813], ["O", 0.408, 0.6407, 0.7688], ["Sn", 0.8906, 0.7346, 0.897], ["O", 0.9073, 0.1663, 0.746], ["O", 0.4988, 0.7018, 0.9257], ["O", 0.8655, 0.8607, 0.6639], ["O", 0.1867, 0.1584, 0.9173], ["O", 0.3286, 0.9306, 0.6649], ["Si", 0.8267, 0.7018, 0.6545], ["O", 0.0411, 0.4727, 0.6692], ["O", 0.3059, 0.6472, 0.9647], ["O", 0.9366, 0.2792, 0.8233], ["O", 0.2898, 0.645, 0.6941], ["O", 0.8217, 0.1792, 0.9654], ["O", 0.9802, 0.1431, 0.6648], ["O", 0.3617, 0.6904, 0.6207], ["Si", 0.8395, 0.3242, 0.8041], ["O", 0.2336, 0.1031, 0.8628], ["O", 0.994, 0.0282, 0.618], ["O", 0.3178, 0.1682, 0.9651], ["O", 0.6791, 0.1801, 0.8001], ["O", 0.1836, 0.7258, 0.7392], ["O", 0.4701, 0.8722, 0.7231], ["Si", 0.6157, 0.679, 0.9432], ["O", 0.2451, 0.5943, 0.9056], ["Sn", 0.2787, 0.8381, 0.7025], ["Si", 0.3124, 0.6552, 0.8738], ["Si", 0.1748, 0.1645, 0.9515], ["O", 0.9567, 0.6687, 0.664], ["O", 0.7124, 0.8129, 0.7203], ["O", 0.5955, 0.6923, 0.8188], ["Sn", 0.525, 0.7362, 0.7019], ["O", 0.0527, 0.4249, 0.7217], ["O", 0.8538, 0.6648, 0.9674], ["O", 0.1824, 0.6427, 0.8526], ["Sn", 0.8564, 0.9632, 0.7462], ["O", 0.0306, 0.0227, 0.9649], ["O", 0.051, 0.9953, 0.7584], ["Si", 0.6709, 0.4096, 0.8397], ["O", 0.632, 0.3073, 0.6187], ["O", 0.9455, 0.6742, 0.8619], ["O", 0.5372, 0.8347, 0.6664], ["O", 0.7126, 0.6692, 0.9177], ["Si", 0.3983, 0.3164, 0.8044], ["O", 0.175, 0.3831, 0.7635], ["Si", 0.5108, 0.8316, 0.6326], ["Si", 0.0123, 0.3365, 0.7515], ["O", 0.6674, 0.3207, 0.868], ["O", 0.9275, 0.3859, 0.7742], ["O", 0.9973, 0.5197, 0.9664], ["O", 0.7111, 0.1001, 0.8717], ["O", 0.1618, 0.8526, 0.6203], ["O", 0.1384, 0.8062, 0.9662], ["O", 0.8164, 0.6696, 0.6202], ["Si", 0.1481, 0.4771, 0.6928], ["O", 0.1519, 0.0232, 0.6638], ["O", 0.6676, 0.6018, 0.6684], ["O", 0.9692, 0.5024, 0.6207], ["O", 0.7622, 0.4017, 0.6648], ["O", 0.4169, 0.3869, 0.773], ["O", 0.0571, 0.2018, 0.874], ["Si", 0.2727, 0.0442, 0.8338], ["O", 0.6317, 0.5293, 0.8528], ["O", 0.4675, 0.0832, 0.8933], ["O", 0.3564, 0.8508, 0.9279], ["O", 0.4224, 0.9666, 0.782], ["Si", 0.6401, 0.1838, 0.8875], ["O", 0.7266, 0.8917, 0.7791], ["Si", 0.5054, 0.5622, 0.8408], ["O", 0.5713, 0.9184, 0.82], ["Si", 0.3477, 0.6951, 0.932], ["O", 0.6784, 0.3272, 0.9668], ["O", 0.2531, 0.2276, 0.7255], ["O", 0.4889, 0.474, 0.621], ["Si", 0.9896, 0.1701, 0.6308], ["O", 0.2499, 0.9884, 0.7208], ["Si", 0.0015, 0.0083, 0.6735], ["Sn", 0.5839, 0.4044, 0.6494], ["O", 0.8469, 0.1691, 0.6189], ["O", 0.6913, 0.8191, 0.9647], ["O", 0.3736, 0.4219, 0.8254], ["Si", 0.9947, 0.6613, 0.9541], ["O", 0.1721, 0.3072, 0.9642], ["O", 0.9867, 0.6579, 0.9204], ["O", 0.4342, 0.0597, 0.8338], ["O", 0.4142, 0.5016, 0.7236], ["Si", 0.9246, 0.5046, 0.654], ["Si", 0.6852, 0.1911, 0.9527], ["Si", 0.6849, 0.8634, 0.8122], ["O", 0.5481, 0.3295, 0.8151], ["Si", 0.1506, 0.0529, 0.7298], ["O", 0.9721, 0.94, 0.89], ["Si", 0.1162, 0.0979, 0.886], ["Sn", 0.3614, 0.7925, 0.7605], ["O", 0.3312, 0.1326, 0.6219], ["O", 0.2739, 0.1473, 0.8077], ["O", 0.541, 0.0437, 0.9645], ["O", 0.4142, 0.5921, 0.8642], ["O", 0.532, 0.5345, 0.9638], ["O", 0.6503, 0.832, 0.6181]]}, "definitions": "The barrier for holes is the channel's valence edge less the insulator's, and that for electrons is the insulator's conduction edge less the channel's. By our own rule, the glass's valence edge passes over one filled level for every 20 anions, which in oxides usually puts it 0.2 to 0.7 eV under the highest, and with nitrogen can put it further. Its conduction edge passes over up to as many empty levels that are spread over fewer than ten atoms.", "run_times": ["r²SCAN and HSE06 on the channel's crystal (8 atoms): 8 s on 16 vCPUs (Intel Xeon).", "melt, quench and vibrations of the glass with PET-MAD, 6 runs (120 atoms): 2,360 to 2,807 s each on 4 vCPUs (AMD EPYC).", "r²SCAN relaxation of the glass in the DFT code, 6 runs (120 atoms): 118 to 1,053 s each on 16 vCPUs (AMD EPYC, Intel Xeon).", "levels of the glass in the DFT code, once with HSE06 and twice with dielectric-dependent PBE0, 6 runs (120 atoms): 264 to 503 s each on 16 vCPUs (AMD EPYC, Intel Xeon).", "melt and quench of the insulator on the channel with PET-MAD, 10 runs (285 atoms): 731 to 1,757 s each on 16 vCPUs (AMD EPYC, Intel Xeon).", "r²SCAN relaxation of the stack in the DFT code, 10 runs (381 atoms): 177 to 493 s each on 16 vCPUs (AMD EPYC, Intel Xeon)."]}